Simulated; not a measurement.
{"formula": "ZnGeAs2", "space_group": "I-42d", "property": "orbital make-up of the electronic states", "method": {"name": "r²SCAN, with Löwdin's projections of the states", "program": "our DFT code", "known_error": "In our tests on 61 crystals, our DFT code and VASP agreed within 0.05 eV on a centre and 1 point on a share nine times in ten, but another choice of orbitals often changes a share by 10 to 60% of itself, and typically moves a centre by 0.1 eV, or by 0.3 for an early metal's d and 0.7 for a metal's p."}, "notes": ["Our DFT code projects the states on free atoms' orbitals, made orthogonal by Löwdin's method, and our own script averages over energy, so counts and shares are approximate.", "A shell's centre is the mean energy of the middle 80% of its filled states, over all its element's atoms, and its marks are the means around their 10% and 90% points. Its count includes its share of the bonds, so a formally empty shell has one too.", "In our tests against measurement (in arXiv:1505.05245 and arXiv:2007.11150), r²SCAN put the d states of Zn and Cd 1.6 to 3.2 eV too high.", "Energies are from the valence-band top, and states are counted down to −17 eV. A shell may have gaps between its marks, so its centre is a mean and needn't be a level. Weight in a distant band can pull a mark far out, and the centre too.", "The shares of the highest filled and the lowest empty state are means over any states that are degenerate with them. Those within 0.3 eV can differ, since a flatter band nearby can outweigh that state.", "The rest of the states lies in shells that aren't named, such as most elements' outer s, or in no orbital, as between the atoms. Most metals' empty p shells aren't projected on, so their neighbours' counts and shares take in part of that weight."], "caution": "Some of these results are doubtful; see the notes after them.", "structure": {"cell": {"a": 5.672, "c": 11.203}, "sites": [["Zn", "4a", 0, 0, 0], ["Ge", "4b", 0, 0, 0.5], ["As", "8d", 0.2509, 0.25, 0.125]], "relaxed_in": "r²SCAN", "starting_structure": "a measured one from the Crystallography Open Database"}, "values": {"filled_shells": {"Zn 3d": {"electrons_per_atom": 10.0, "centre_eV": -7.11, "lower_mark_eV": -7.4, "upper_mark_eV": -6.8}, "Ge 4s": {"electrons_per_atom": 1.3, "centre_eV": -9.64, "lower_mark_eV": -13.1, "upper_mark_eV": -5.8}, "Ge 4p": {"electrons_per_atom": 2.4, "centre_eV": null, "lower_mark_eV": null, "upper_mark_eV": -1.9}, "As 4s": {"electrons_per_atom": 1.7, "centre_eV": -11.11, "lower_mark_eV": -13.0, "upper_mark_eV": -5.3}, "As 4p": {"electrons_per_atom": 3.9, "centre_eV": -3.13, "lower_mark_eV": -7.0, "upper_mark_eV": -1.0}}, "shares_within_0.3_eV_of_the_valence_band_top_percent": {"As 4p": 85, "Ge 4p": 6, "Zn 3d": 3, "As 4s": 1, "the rest": 5}, "shares_within_0.3_eV_of_the_conduction_band_bottom_percent": {"As 4s": 27, "As 4p": 27, "Ge 4s": 24, "Ge 4p": 1, "the rest": 20}, "shares_of_the_highest_filled_state_percent": {"As 4p": 89, "Ge 4p": 4, "Zn 3d": 3, "the rest": 4}, "shares_of_the_lowest_empty_state_percent": {"As 4s": 33, "Ge 4s": 27, "As 4p": 17, "the rest": 23}}, "ground_state": {"method": "r²SCAN", "program": "our DFT code", "energy_above_hull_meV_per_atom": 0, "magnetic_order": "none"}, "notes_on_the_results": {"notes": ["Part of Ge 4p lies far down, among the s bands, which pull its lower mark down to −11.6 eV, and can pull its centre too, which comes out at −4.92 eV, so neither is given as a value.", "At the conduction-band bottom the band is so light that few k-points lie near it, so the shares within 0.3 eV of it may be off by 10 points.", "The remaining notes are on the crystal's structure and ground state.", "Only estimates put some other structures of this formula higher, so one may still be lower. They rest partly on a stored DFT result in our DFT code's r²SCAN+rVV10, shifted by a fit to the scale of our DFT code's r²SCAN, and partly on a structure that a learned potential relaxed, and DFT didn't.", "At its size, the gap in r²SCAN is typically 20 to 40% too narrow, by our tests, and can be under half the real one."]}, "run_times": {"this_property": ["Our DFT code, r²SCAN single point with density of states (8 atoms, 6×6×6 k-mesh, 11×11×11 k-mesh for the density of states): 15 s on 16 vCPUs (AMD EPYC)."]}}